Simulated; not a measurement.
{"formula": "RbMn4S8", "space_group": "R-3m", "property": "orbital make-up of the electronic states", "method": {"name": "r²SCAN, with Löwdin's projections of the states", "program": "our DFT code", "known_error": "In our tests on 61 crystals, our DFT code and VASP agreed within 0.05 eV on a centre and 1 point on a share nine times in ten, but another choice of orbitals often changes a share by 10 to 60% of itself, and typically moves a centre by 0.1 eV, or by 0.3 for an early metal's d and 0.7 for a metal's p."}, "notes": ["Our DFT code projects the states on free atoms' orbitals, made orthogonal by Löwdin's method, and our own script averages over energy, so counts and shares are approximate.", "A shell's centre is the mean energy of the middle 80% of its filled states, over all its element's atoms, and its marks are the means around their 10% and 90% points. Its count includes its share of the bonds, so a formally empty shell has one too.", "Energies are from the Fermi level, and states are counted down to −12 eV, or −17 for Rb 4p and S 3p. A shell may have gaps between its marks, so its centre is a mean and needn't be a level. Weight in a distant band can pull a mark far out, and the centre too.", "Densities of states are of both spins, and are converged to about 5%, except beside narrow peaks and in dips. Those at the Fermi level are averaged over about 0.1 eV, so beside a steep edge they take in its tail.", "The empty d shell of Rb isn't projected on, though those of Ca, Sr and Ba are. So the other atoms' figures take in part of that weight, and can read up to about a fifth higher than they would beside one of those three.", "The rest of the states lies in shells that aren't named, such as most elements' outer s, or in no orbital, as between the atoms. Most metals' empty p shells aren't projected on, so their neighbours' counts and shares take in part of that weight.", "These states are calculated without spin–orbit coupling, which would split Rb 4p.", "The remaining notes are on the crystal's structure and ground state.", "Without a U, r²SCAN can turn an insulating sulfide or selenide with moments into a metal, as r²SCAN did GaV₄S₈ in our tests, though most such metals had no gap in HSE06 either.", "r²SCAN can give a metal moments that are too large, or that the real one lacks, and can choose the wrong order."], "caution": "The crystal's structure or ground state is in some doubt; see the notes after the results.", "values": {"filled_shells": {"Rb 4p": {"electrons_per_atom": 6.0, "centre_eV": -11.52, "lower_mark_eV": -11.6, "upper_mark_eV": -11.4}, "Mn 3d": {"electrons_per_atom": 5.3, "centre_eV": -3.92, "lower_mark_eV": -5.5, "upper_mark_eV": -2.2}, "S 3p": {"electrons_per_atom": 4.7, "centre_eV": -3.6, "lower_mark_eV": -5.7, "upper_mark_eV": -1.6}}, "states_at_the_fermi_level_per_eV_per_atom": 0.27, "mean_states_per_eV_per_atom_in_ranges_from_the_fermi_level": {"−1.5 to 0 eV": 0.19, "−0.3 to 0 eV": 0.22, "0 to 0.3 eV": 0.32, "0 to 1.5 eV": 0.8}, "shares_at_the_fermi_level_percent": {"Mn 3d": 54, "S 3p": 40, "the rest": 6}, "states_at_the_fermi_level_per_eV_per_atom_of_its_element": {"Mn 3d": 0.48, "S 3p": 0.17}}, "structure": {"cell": {"a": 6.79, "c": 24.722}, "sites": [["Rb", "3a", 0, 0, 0], ["Mn", "3b", 0, 0, 0.5], ["Mn", "9d", 0.5, 0, 0.5], ["S", "6c", 0, 0, 0.2194], ["S", "18h", 0.1699, 0.8301, 0.5531]], "relaxed_in": "r²SCAN", "starting_structure": "a calculated one from the Alexandria database"}, "ground_state": {"method": "r²SCAN", "program": "our DFT code", "energy_above_hull_meV_per_atom": 0, "magnetic_order": "ferrimagnetic", "kind_of_order_is_decided_in_this_method": false}, "notes_on_the_results": {"notes": ["Within 1.5 eV of the Fermi level the density of states, per eV and atom and averaged over about 0.1 eV, is highest (1.43) at +1.20 eV. It stays above half of that from +0.78 to +1.48 eV. Within 1.5 eV of the Fermi level it is lowest (0.020) at −0.50 eV.", "The remaining notes are on the crystal's structure and ground state.", "The magnetic order is undecided, since the lowest states are too close to rank with confidence."]}, "run_times": {"this_property": ["Our DFT code, r²SCAN single point with density of states (13 atoms, 6×6×6 k-mesh, 12×12×12 k-mesh for the density of states, spin-polarised): 2.0 min on 16 vCPUs (Intel Xeon)."]}}